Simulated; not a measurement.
{"formula": "Rb2PdCl3F", "space_group": "Amm2", "property": "effective masses", "method": {"name": "r²SCAN+rVV10 without spin–orbit coupling or phonons, as the bare bands' conductivity masses, averaged over each edge's carriers at 300 K", "program": "The DFT code and BoltzTraP2 26.3.1"}, "notes": ["A carrier's mass is the harmonic mean over directions.", "The distance to the next band is the least at one k-point, among the states within 0.1 eV of the edge.", "Values are capped at 50 mₑ. A heavier mass is only rough, and the interpolation's noise can make it far too light.", "Coordinates of k are in the reciprocal axes of the conventional cell.", "The remaining notes are on the crystal's structure and ground state.", "In our tests on compounds of Rh, Ir, Pd, Pt or Au with oxygen or a halogen, the gap in r²SCAN+rVV10 was typically 30 to 50% narrower than HSE06's, which may itself be too wide."], "caution": "Some of these results are doubtful; see the notes after them.", "values": {"electron_mass_mₑ": 1.3, "electron_masses_by_direction_mₑ": {"along b": 0.72, "along c": 1.1, "along a": 12}, "electron_density_of_states_mass_mₑ": 2.0, "effective_density_of_conduction_states_at_300_K_per_cm3": 6.9e+19, "conduction_bottom_at": "zone-boundary point k = (0, 0, 1)", "distance_to_the_next_conduction_band_eV": 3.8, "hole_mass_mₑ": 3.7, "hole_masses_by_direction_mₑ": {"along a": 1.3, "along b": 43, "along c": "over 50"}, "hole_density_of_states_mass_mₑ": 11, "effective_density_of_valence_states_at_300_K_per_cm3": 9e+20, "valence_top_at": "zone-boundary point k = (0.5, 0, 1)", "distance_to_the_next_valence_band_eV": 0.1}, "structure": {"cell": {"a": 4.047, "b": 9.043, "c": 10.457}, "sites": [["Rb", "4d", 0, 0.2161, 0], ["Pd", "2b", 0.5, 0, 0.251], ["Cl", "2b", 0.5, 0, 0.4682], ["Cl", "4e", 0.5, 0.2559, 0.2482], ["F", "2b", 0.5, 0, 0.0574]], "relaxed_in": "r²SCAN+rVV10", "starting_structure": "a calculated one, made by putting other elements into a structure from the Materials Project or the Crystallography Open Database and relaxing it with the learned potential PET-OMat"}, "ground_state": {"method": "r²SCAN+rVV10", "program": "dft", "energy_above_hull_meV_per_atom": 5, "magnetic_order": "none"}, "notes_on_the_results": {"notes": ["Holes, whose edge lies at the zone-boundary point k = (0.5, 0, 1): 1.31 mₑ along a, 42.8 along b and 55 along c, with a harmonic mean of 3.72. Their density-of-states mass, with all bands and valleys, is 10.9 mₑ. At the edge's own wavevector, the next band lies 0.36 eV lower. Among the states within 0.1 eV of the edge, that vertical distance falls to about 0.10 eV.", "HSE06 puts the valence top at zone-boundary point k = (0, 0, 1), so the holes' masses may differ from these.", "The gap of these bands, 1.80 eV, is well under HSE06's with spin–orbit coupling, 3.18, so their edges may be other states than the real ones, or have other shapes."], "on_the_method": {"known_error": "We have no test on bands as narrow as its holes', whose masses depend strongly on the functional, and whose real carriers often hop as small polarons."}}, "run_times": {"this_property": ["r²SCAN+rVV10 single point with band energies, 2 runs (7 atoms, 54 k-points): 9 s (bands at 1 k-point) and 17 s (bands at 54 k-points) on 4 vCPUs (Intel Xeon).", "r²SCAN+rVV10 single point with band energies, 4 runs (7 atoms, 54 k-points): from 11 s (bands at 282 k-points) to 21 s (bands at 320 k-points) on 16 vCPUs (Intel Xeon), summing to 62 s.", "BoltzTraP2, band interpolation and Boltzmann transport (7 atoms, 5 bands, 548 irreducible k-points): 5 s on 4 vCPUs (AMD EPYC).", "Together these used 19 vCPU-minutes."]}}